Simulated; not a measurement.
{"formula": "KSmF4", "space_group": "Pnma", "property": "relaxed structure and formation energy", "method": {"name": "r²SCAN", "program": "our DFT code", "known_error": "On compounds of trivalent lanthanides with 4f in the core in our tests, it missed measured volumes by 1.5% and five formation enthalpies by 0.1 eV per atom on average. Its competing phases and elements may have used any of our builds. Put on one zero, their energies agreed within 0.13 meV per atom in nine of ten, but about one magnetic run in fifty ended in another state."}, "notes": ["A learned potential took the relaxation's first steps, and DFT finished it. No distortion of lower symmetry was looked for, except any that an order of spins or orbitals brings, so the crystal may be unstable against one.", "The hull is built from a list of measured and predicted phases of these elements, in the same method. Most of those were relaxed by a learned potential and then loosely by DFT, which in a few left the potential's cell as it was.", "A label such as F1 counts that element's sites, in the structure's order.", "The formation energy is relative to bcc K, rhombohedral Sm and F₂ molecules.", "Sm is calculated as trivalent, with its 4f electrons held in the core, so their moment and levels are left out. Its PAW file is pslibrary's, regenerated with an added f projector that was set by agreement with VASP.", "Holding 4f in the core leaves false steps in formation energy from one lanthanide to the next. The energy above the hull mostly cancels these steps. A frozen 4f shell overstates the lanthanides' contraction. In our r²SCAN tests against measured cells, insulators' volumes were typically 2% too large with Pr or Nd and 1 to 2% too small with Dy to Tm, against 0.5% too large with Y, La or Lu. Sm's empty 4f level may really lie below the conduction band, and narrow the gap.", "The gap in r²SCAN is usually too narrow, unless a real 4f level lies inside it."], "caution": "Some of these results are doubtful; see the notes after them.", "structure": {"cell": {"a": 6.154, "b": 3.673, "c": 15.447}, "sites": [["K", "4c", 0.2226, 0.25, 0.2024], ["Sm", "4c", 0.2514, 0.25, 0.9401], ["F", "4c", 0.0045, 0.25, 0.058], ["F", "4c", 0.0913, 0.25, 0.8082], ["F", "4c", 0.1045, 0.25, 0.3669], ["F", "4c", 0.1357, 0.25, 0.5367]], "relaxed_in": "r²SCAN", "before_relaxation": {"source": "a measured one from the Crystallography Open Database", "space_group": "Pnma", "cell": {"a": 6.24, "b": 3.73, "c": 15.57}, "sites": [["K", "4c", 0.227, 0.25, 0.205], ["Sm", "4c", 0.25, 0.25, 0.94], ["F", "4c", 0.009, 0.25, 0.054], ["F", "4c", 0.083, 0.25, 0.801], ["F", "4c", 0.116, 0.25, 0.366], ["F", "4c", 0.119, 0.25, 0.539]]}}, "values": {"formation_energy_eV_per_atom": -4.025, "energy_above_hull_meV_per_atom": 0, "band_gap_eV": 8.19, "gap_is_direct": false, "least_direct_gap_eV": 8.26, "density_g_per_cm3": 5.05, "volume_Å3_per_atom": 14.55, "magnetic_order_without_4f_moments": "none", "dimensions_of_bonding": 3, "is_polar": false, "nearest_neighbours_Å": {"Sm–F": 2.26, "K–F": 2.58}, "neighbours": {"K": "9 F (7 at 2.58 to 2.71 and 2 at 3.27 Å)", "Sm": "9 F at 2.26 to 2.47 Å", "F1": "3 Sm (1 at 2.37 and 2 at 2.42 Å) and 1 K at 2.60 Å", "F2": "1 Sm at 2.26 Å and 4 K (2 at 2.67 and 2 at 2.71 Å)", "F3": "2 Sm at 2.33 Å (104° apart) and 2 K at 2.58 and 2.64 Å", "F4": "3 Sm (1 at 2.39 and 2 at 2.47 Å) and 2 K at 3.27 Å"}, "shortest_distances_of_other_pairs_Å": {"K–K": 3.41, "Sm–Sm": 3.67}, "lowest_mixture_of_other_formulas": [{"formula": "KSm2F7", "space_group": "C2/m", "share_of_atoms": 0.556, "formation_energy_eV_per_atom": -4.202, "structure_is_by_analogy": true}, {"formula": "K2SmF5", "space_group": "Pnma", "share_of_atoms": 0.444, "formation_energy_eV_per_atom": -3.742, "structure_is_from": "the Materials Project"}], "energy_above_that_mixture_meV_per_atom": -28}, "measured": ["Measured at an unlisted temperature: a = 6.240 Å, b = 3.730 Å and c = 15.570 Å (Doklady Akademii Nauk SSSR 212, 96, 1973; COD 1530674). The relaxed volume is 3.6% smaller. In the measured cell, the relaxed fractional coordinates put every atom within 0.13 Å of its measured place.", "Measured: volume 15.10 Å³/atom (diffraction)."], "notes_on_the_results": {"notes": ["Through its 9 F, Sm shares faces with 2 Sm, and edges with 4 Sm. That count leaves out K.", "Learned potentials relaxed some other structures of this formula and put them higher, and DFT didn't calculate them, so one may still be lower. The nearest is in space group Cm, and is estimated to lie about 15 meV per atom higher.", "The relaxed crystal is itself among the listed phases, one from the Materials Project, and the Materials Project or the COD lists a sample in its space group.", "No moments survive from a start with parallel spins.", "The band gap is indirect, from a point near k = (0.01, 0.22, 0.08) to Γ. The least direct gap lies at Γ. Here k is in the reciprocal axes of the conventional cell."]}, "run_times": {"relaxation_and_ground_state": ["The learned potential PET-OMat, first guess at the structure, which DFT may not use (24 atoms): 10 s on 4 vCPUs (AMD EPYC).", "Our DFT code, r²SCAN single point (24 atoms, 24 k-points, spin-polarised): 17 s on 4 vCPUs (AMD EPYC).", "Our DFT code, r²SCAN single point (24 atoms, 120 k-points): 12 s on 16 vCPUs (AMD EPYC).", "Our DFT code, r²SCAN relaxation (24 atoms, 24 k-points, 6 steps): 14 s on 16 vCPUs (AMD EPYC).", "Our DFT code, r²SCAN single point with band energies, 2 runs (24 atoms, 24 k-points): 9 s (bands at 58 k-points) and 9 s (bands at 29 k-points) on 16 vCPUs (AMD EPYC).", "Our DFT code, r²SCAN single point with band energies (24 atoms, 24 k-points, bands at 15 k-points): 13 s on 4 vCPUs (AMD EPYC).", "Together these used 14 vCPU-minutes."]}}